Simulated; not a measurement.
{"subject": "A step of wet etching: the Ge–H bond of Ge(GeH₃)(OH)₂–H, attacked in water by HF₂⁻, with 3 further water molecules", "context": "The cluster is a free molecule that stands for one site of germanium, with no lattice to hold it. The etchant is met in buffered and dilute HF. Clusters and etchants are crossed systematically, so this needn't be a workable etch, and one step's rate isn't a film's etch rate.", "cluster_smiles": "[OH][Ge:1]([OH])([GeH3])[H:2]", "etchant_smiles": "[F-:3].F", "numbered_atoms": "1 is the centre, 2 leaves it, and 3 or an atom like it attacks. Protons on N, O, S and halogens are free to move, so the names are of the starting forms.", "total_charge": -1, "method": {"search": "A learned potential (OrbMol-v2), with a correction for the solvent that we fitted to DFT, searched at random for the complexes, intermediates and saddles, with protons passing directly or by way of the other molecules. It kept only paths on which the named etchant breaks the named bond, though a water may bind the centre too, and which leave the cluster's other bonds whole. So an attack by another of the molecules, on another bond or on a capping group may be faster. Most of that search ran on a quicker network that we taught to copy the potential, which then refined the lowest. All structures are closed shells, so no path by way of radicals, or of the solid's own electrons and holes, was searched.", "structures_and_vibrations": "B3LYP-D4 in PySCF, in a C-PCM continuum of water with SMD's radii (but at least 2 Å for metals), then converged the lowest candidates, followed each saddle downhill to both its ends by relaxations in short steps, and gave the vibrations, by differences of its forces. Its basis is def2-SVP on H to F, and def2-TZVP on heavier atoms without the main groups' f functions, with diffuse functions on N, chalcogens and halogens. Every structure, vibration and energy here is from DFT or beyond. ", "energies": "Final energies are single points by PySCF, in the def2-TZVPD basis with density fitting, in SMD's continuum of water at 25 °C, with SMD18's radii for Br and I and at least 2 Å for each metal. Elements past Kr have def2's scalar-relativistic core potentials, and there is no other relativity, no spin–orbit coupling and no counterpoise correction. The second continuum is C-PCM, with 1.2 times the van der Waals radii (1.32 Å for H, and at least 2.4 Å for metals) and no surface tensions. The values in a vacuum are on the same structures. There most ions with two or more negative charges don't bind their last electrons, which only the basis holds in. CCSD(T) is a composite estimate of its basis limit in a vacuum, with ωB97M-V's solvation energy added: Hartree–Fock in quadruple zeta, MP2's correlation extrapolated from triple and quadruple zeta (both by PySCF), and Psi4's DLPNO-CCSD(T) less its local MP2 in triple zeta, with its normal cut-offs, but for a tight one on pairs and looser ones on triples. The bases are jun-cc-pV(n+d)Z for H, B to F and Al to Cl, cc-pwCVnZ for the d block, and aug-cc-pwCVnZ less its highest diffuse shell for the heavier p block, with core potentials from Cu on. The d block's outer cores and the heavier p block's d shells are correlated, and other cores are frozen. On 14 small reactions of ours, the local approximation was 0.014 eV (0.6% of their mean size) from canonical CCSD(T) on average, and at most 0.04 eV (3%), and bound every complex a little too weakly.", "charges_and_bond_orders": "Charges, Wiberg's bond orders (both in intrinsic atomic orbitals) and frontier levels are ωB97M-V's in SMD. Atoms are numbered by their lines in that point's own structure, and angles are in degrees.", "free_energies": "A free energy adds to each method's energy the zero-point and thermal terms of a rigid rotor and harmonic oscillator, with Grimme's free-rotor entropy for soft modes, at 1 mol/L. Each state is the lowest arrangement that was found for it, with no symmetry number or entropy of conformers, so values are for one bond. Changes of conformer and of hydrogen bonds, the moves of protons away from an intermediate's centre or within the reactants' and products' complexes, and a metal's uptake of water are all taken to be fast.", "barriers_and_rates": "The barrier is the largest rise in free energy along the path, from the separate reactants, their complex, or any intermediate that is reached before that rise's top. B3LYP-D4, with estimated thermal terms, judges which minima off the path are so reached. But where such a minimum seemed deep enough to raise the barrier, and its way in lay within about 30 kJ/mol of that top, ωB97M-V at 25 °C settles it for all methods. Every method's barrier is along the path that is lowest by ωB97M-V, which needn't be its own lowest. Rates are Eyring's, with no tunnelling or recrossing. The continuum is that of pure water at 25 °C at every temperature, which is a rough stand-in for a hot or concentrated bath, and its own entropy is counted in the energy. Bringing molecules together costs a gas's entropy here, so a barrier from the separate reactants probably grows too fast with temperature, by roughly 15 kJ/mol in 100 K, and these rates give no reliable activation energy."}, "known_errors": "These calculations missed their check against measurements, in every method. On 31 measured rates of molecules in water, ωB97M-V's barriers are 13 kJ/mol (17%) off on average, which is over a hundredfold in rate. It orders 49 of 53 clearly different pairs of molecules' rates rightly, but its differences are about as far off as the measured ones are large. Against 19 etch rates of Si, Ge and their compounds, each taken as one site's barrier, it's 27 kJ/mol (30%) off, and orders only 16 of 21 clear pairs rightly, so it doesn't predict selectivities. Its 22 activation energies are 30 kJ/mol (51%) too low on average. No molecule tested an oxidation, fluoride's attack on Si, or any bond of Si or Ge but Si–O, and nothing tested HfO₂, ZrO₂, a low-k film or any III–V compound but AlN. For bonds of Ge, ωB97M-V rightly makes SiGe slower than Si in TMAH, but with a barrier 40 kJ/mol (46%) too high. That of Ge in H₂O₂ is 57 (83%) too high, which wrongly makes it slower than Si there, though it really etches far faster. In our own tests, three new searches in place of the one, with an earlier and less thorough way of following them up, moved 102 barriers by 4 kJ/mol (6%) on average, 13 of them by over 10, and by at most 26. Converging and vibrating the structures again in a triple-zeta basis on every atom moved 21 smaller cases' barriers by 1.2 kJ/mol (1.4%) on average, and by at most 4. The forces leave out the grid's response. Adding it, on a finer grid, moved 34 structures' free energies by 0.3 kJ/mol on average (0.4% of a typical barrier), and by at most 3.", "separate_reactants": {"about": "The zero of every level is the cluster alone at 1 mol/L, and the etchant together with its waters at 1 mol/L, each in the continuum. The etchant's waters are arranged as in a further search, for forms with fewer hydrogen bonds, whose softer vibrations lower the free energy. ", "cluster": {"centre": "Ge2", "centre's_charge": 1.05, "centre's_neighbours": [{"atoms": "Ge2–H6", "group": "H, which leaves", "length_ang": 1.534, "bond_order": 0.93, "charge": -0.1}, {"atoms": "Ge2–O1", "group": "OH", "length_ang": 1.823, "bond_order": 0.74, "charge": -0.89, "hydrogen_bonds_accepted": 0, "angle_from_the_leaving_atom": 103}, {"atoms": "Ge2–O3", "group": "OH", "length_ang": 1.823, "bond_order": 0.74, "charge": -0.89, "hydrogen_bonds_accepted": 0, "angle_from_the_leaving_atom": 103}, {"atoms": "Ge2–Ge4", "group": "GeH₃", "length_ang": 2.439, "bond_order": 0.94, "charge": 0.25, "angle_from_the_leaving_atom": 121}], "highest_filled_eV": -9.793, "lowest_empty_eV": 1.009}, "etchant_with_its_waters": {"molecules": "HF₂⁻ + 3 H₂O", "highest_filled_eV": -11.33, "imaginary_modes_counted_as_real_per_cm": ["52i"]}}, "mechanism": "associative: the centre takes a new group, and the bond breaks afterwards", "lowest_path_found": [{"point": "the reactants' complex", "molecules": "Ge₂H₆O₂ + HF₂⁻ + 3 H₂O", "free_energy_at_25_C_kJ_per_mol": {"ωB97M-V": 30.3, "PBE0-D3(BJ)": 25.1, "r²SCAN-D4": 20.0, "LC-ωPBE-D3(BJ)": 34.2, "ωB97M-V in C-PCM": 22.0}, "energy_without_thermal_terms_by_ωB97M-V_kJ_per_mol": -47.9, "centre": "Ge2", "centre's_charge": 1.03, "centre's_neighbours": [{"atoms": "Ge2–H5", "group": "H, which leaves", "length_ang": 1.539, "bond_order": 0.92, "charge": -0.1}, {"atoms": "Ge2–O1", "group": "OH", "length_ang": 1.819, "bond_order": 0.75, "charge": -0.87, "hydrogen_bonds_accepted": 1, "angle_from_the_leaving_atom": 103}, {"atoms": "Ge2–O3", "group": "OH", "length_ang": 1.82, "bond_order": 0.74, "charge": -0.87, "hydrogen_bonds_accepted": 1, "angle_from_the_leaving_atom": 109}, {"atoms": "Ge2–Ge4", "group": "GeH₃", "length_ang": 2.432, "bond_order": 0.95, "charge": 0.27, "angle_from_the_leaving_atom": 121}]}, {"point": "saddle 1", "what": "Between the two ends of its descents, Ge2–F6 forms.", "unstable_mode_per_cm": "54i", "that_mode_mostly_changes": ["Ge2–F6"], "free_energy_at_25_C_kJ_per_mol": {"ωB97M-V": 59.8, "PBE0-D3(BJ)": 58.6, "r²SCAN-D4": 50.1, "LC-ωPBE-D3(BJ)": 63.6, "ωB97M-V in C-PCM": 48.8}, "energy_without_thermal_terms_by_ωB97M-V_kJ_per_mol": -18.1, "centre": "Ge2", "centre's_charge": 1.04, "centre's_neighbours": [{"atoms": "Ge2–H5", "group": "H, which leaves", "length_ang": 1.54, "bond_order": 0.9, "charge": -0.11}, {"atoms": "Ge2–O1", "group": "OH", "length_ang": 1.845, "bond_order": 0.69, "charge": -0.87, "hydrogen_bonds_accepted": 1, "angle_from_the_leaving_atom": 106}, {"atoms": "Ge2–O3", "group": "OH", "length_ang": 1.832, "bond_order": 0.7, "charge": -0.86, "hydrogen_bonds_accepted": 1, "angle_from_the_leaving_atom": 109}, {"atoms": "Ge2–Ge4", "group": "GeH₃", "length_ang": 2.429, "bond_order": 0.94, "charge": 0.26, "angle_from_the_leaving_atom": 121}, {"atoms": "Ge2–F6", "group": "F", "length_ang": 2.618, "bond_order": 0.1, "charge": -0.72, "hydrogen_bonds_accepted": 2, "angle_from_the_leaving_atom": 82}]}, {"point": "intermediate 1", "what": "an adduct", "molecules": "Ge₂H₆O₂F⁻ + HF + 3 H₂O", "free_energy_at_25_C_kJ_per_mol": {"ωB97M-V": 50.7, "PBE0-D3(BJ)": 54.7, "r²SCAN-D4": 44.1, "LC-ωPBE-D3(BJ)": 58.0, "ωB97M-V in C-PCM": 40.8}, "energy_without_thermal_terms_by_ωB97M-V_kJ_per_mol": -29.8, "centre": "Ge2", "centre's_charge": 1.06, "centre's_neighbours": [{"atoms": "Ge2–H5", "group": "H, which leaves", "length_ang": 1.539, "bond_order": 0.9, "charge": -0.12}, {"atoms": "Ge2–O1", "group": "OH", "length_ang": 1.842, "bond_order": 0.69, "charge": -0.85, "hydrogen_bonds_accepted": 1, "angle_from_the_leaving_atom": 112}, {"atoms": "Ge2–O3", "group": "OH", "length_ang": 2.008, "bond_order": 0.45, "charge": -0.79, "hydrogen_bonds_accepted": 2, "angle_from_the_leaving_atom": 96}, {"atoms": "Ge2–Ge4", "group": "GeH₃", "length_ang": 2.44, "bond_order": 0.93, "charge": 0.24, "angle_from_the_leaving_atom": 123}, {"atoms": "Ge2–F6", "group": "F", "length_ang": 2.0, "bond_order": 0.37, "charge": -0.67, "hydrogen_bonds_accepted": 1, "angle_from_the_leaving_atom": 91}]}, {"point": "saddle 2", "what": "Between the two ends of its descents, Ge2–H5 breaks and H16 moves from F7 to H5.", "unstable_mode_per_cm": "462i", "that_mode_mostly_changes": ["F7–H16", "H5–H16", "Ge2–H5"], "free_energy_at_25_C_kJ_per_mol": {"ωB97M-V": 123.3, "PBE0-D3(BJ)": 116.3, "r²SCAN-D4": 98.1, "LC-ωPBE-D3(BJ)": 132.2, "ωB97M-V in C-PCM": 115.1}, "energy_without_thermal_terms_by_ωB97M-V_kJ_per_mol": 53.6, "centre": "Ge2", "centre's_charge": 1.28, "centre's_neighbours": [{"atoms": "Ge2–H5", "group": "H₂, which leaves", "length_ang": 1.954, "bond_order": 0.31, "charge": -0.28}, {"atoms": "Ge2–O1", "group": "OH", "length_ang": 1.818, "bond_order": 0.73, "charge": -0.88, "hydrogen_bonds_accepted": 0, "angle_from_the_leaving_atom": 83}, {"atoms": "Ge2–O3", "group": "OH", "length_ang": 1.813, "bond_order": 0.72, "charge": -0.86, "hydrogen_bonds_accepted": 1, "angle_from_the_leaving_atom": 90}, {"atoms": "Ge2–Ge4", "group": "GeH₃", "length_ang": 2.436, "bond_order": 0.9, "charge": 0.26, "angle_from_the_leaving_atom": 88}, {"atoms": "Ge2–F6", "group": "F", "length_ang": 1.858, "bond_order": 0.49, "charge": -0.65, "hydrogen_bonds_accepted": 0, "angle_from_the_leaving_atom": 172}], "other_changing_bonds": [{"atoms": "H5–H16", "length_ang": 0.985, "bond_order": 0.46}, {"atoms": "F7–H16", "length_ang": 1.179, "bond_order": 0.36}], "other_imaginary_modes_counted_as_real_per_cm": ["21i"]}, {"point": "the products' complex", "molecules": "Ge₂H₅O₂F + F⁻ + H₂ + 3 H₂O", "free_energy_at_25_C_kJ_per_mol": {"ωB97M-V": 3.0, "PBE0-D3(BJ)": 9.2, "r²SCAN-D4": -9.0, "LC-ωPBE-D3(BJ)": 13.2, "ωB97M-V in C-PCM": -5.7}, "energy_without_thermal_terms_by_ωB97M-V_kJ_per_mol": -53.0, "centre": "Ge2", "centre's_charge": 1.36, "centre's_neighbours": [{"atoms": "Ge2–H5", "group": "H₂, which leaves", "length_ang": 3.949, "bond_order": 0, "charge": 0.0}, {"atoms": "Ge2–O1", "group": "OH", "length_ang": 1.782, "bond_order": 0.82, "charge": -0.9, "hydrogen_bonds_accepted": 0}, {"atoms": "Ge2–O3", "group": "OH", "length_ang": 1.777, "bond_order": 0.84, "charge": -0.91, "hydrogen_bonds_accepted": 0}, {"atoms": "Ge2–Ge4", "group": "GeH₃", "length_ang": 2.432, "bond_order": 0.93, "charge": 0.31}, {"atoms": "Ge2–F6", "group": "F", "length_ang": 1.824, "bond_order": 0.54, "charge": -0.59, "hydrogen_bonds_accepted": 1}], "imaginary_modes_counted_as_real_per_cm": ["54i"]}], "barrier": {"at_25_C_kJ_per_mol": {"ωB97M-V": 123.3, "PBE0-D3(BJ)": 116.3, "r²SCAN-D4": 98.1, "LC-ωPBE-D3(BJ)": 132.2, "ωB97M-V in C-PCM": 115.1}, "range_over_the_methods_kJ_per_mol": 34.1, "that_range_as_percent_of_ωB97M-V's_barrier": 28, "by_ωB97M-V_it_runs": "from the separate reactants to saddle 2", "its_parts_by_ωB97M-V_kJ_per_mol": {"energy_in_a_vacuum": -5.3, "the_continuum": 58.8, "zero_point_energy": 6.0, "thermal_enthalpy": -6.0, "minus_T_times_entropy": 69.7}, "the_same_rise_by_the_structures'_B3LYP-D4_kJ_per_mol": 129.2}, "rates": [{"celsius": 25, "barrier_by_ωB97M-V_kJ_per_mol": 123.3, "log10_of_the_rate_per_second_with_1_mol_per_L_of_etchant": {"ωB97M-V": -8.8, "PBE0-D3(BJ)": -7.6, "r²SCAN-D4": -4.4, "LC-ωPBE-D3(BJ)": -10.4, "ωB97M-V in C-PCM": -7.4}, "log10_of_the_dilute_rate_constant_from_the_separate_reactants_by_ωB97M-V_L_per_mol_s": -8.8}, {"celsius": 80, "barrier_by_ωB97M-V_kJ_per_mol": 135.5, "log10_of_the_rate_per_second_with_1_mol_per_L_of_etchant": {"ωB97M-V": -7.2, "PBE0-D3(BJ)": -6.1, "r²SCAN-D4": -3.4, "LC-ωPBE-D3(BJ)": -8.5, "ωB97M-V in C-PCM": -5.9}}], "another_path": {"mechanism": "direct: no adduct of the new group was found to lie on the path", "points": ["the reactants' complex", {"point": "saddle 3", "what": "Between the two ends of its descents, Ge2–F6 forms, Ge2–H5 breaks and H16 moves from F7 to H5.", "unstable_mode_per_cm": "570i", "that_mode_mostly_changes": ["F7–H16", "H5–H16", "Ge2–H5"], "free_energy_at_25_C_kJ_per_mol": {"ωB97M-V": 126.3, "PBE0-D3(BJ)": 123.1, "r²SCAN-D4": 104.5, "LC-ωPBE-D3(BJ)": 135.7, "ωB97M-V in C-PCM": 120.7}, "energy_without_thermal_terms_by_ωB97M-V_kJ_per_mol": 55.0, "centre": "Ge2", "centre's_charge": 1.27, "centre's_neighbours": [{"atoms": "Ge2–H5", "group": "H₂, which leaves", "length_ang": 1.942, "bond_order": 0.3, "charge": -0.24}, {"atoms": "Ge2–O1", "group": "OH", "length_ang": 1.813, "bond_order": 0.74, "charge": -0.88, "hydrogen_bonds_accepted": 0, "angle_from_the_leaving_atom": 80}, {"atoms": "Ge2–O3", "group": "OH", "length_ang": 1.798, "bond_order": 0.76, "charge": -0.91, "hydrogen_bonds_accepted": 0, "angle_from_the_leaving_atom": 89}, {"atoms": "Ge2–Ge4", "group": "GeH₃", "length_ang": 2.442, "bond_order": 0.9, "charge": 0.26, "angle_from_the_leaving_atom": 92}, {"atoms": "Ge2–F6", "group": "F", "length_ang": 1.924, "bond_order": 0.42, "charge": -0.63, "hydrogen_bonds_accepted": 1, "angle_from_the_leaving_atom": 172}], "other_changing_bonds": [{"atoms": "H5–H16", "length_ang": 0.964, "bond_order": 0.49}, {"atoms": "F7–H16", "length_ang": 1.219, "bond_order": 0.33}]}, "the products' complex"], "barrier_at_25_C_kJ_per_mol": {"ωB97M-V": 126.3, "PBE0-D3(BJ)": 123.1, "r²SCAN-D4": 104.5, "LC-ωPBE-D3(BJ)": 135.7, "ωB97M-V in C-PCM": 120.7}}, "net_reaction": {"about": "That bond's reaction with the neutral reagent, between separate molecules in the continuum with no explicit water, each at 1 mol/L but for water, which is pure. Against eight measured equilibria, ωB97M-V's net reactions are 28 kJ/mol (109%) too favourable for the four in which HF replaces a borate's OH, and 6 (47%) off on average for the rest. Against the NBS tables (Wagman et al., J. Phys. Chem. Ref. Data 11, Suppl. 2, 1982), ωB97M-V in SMD hydrates a lone HF 14 kJ/mol (43%) too weakly, and a water 4 kJ/mol (16%) too strongly, which by itself makes the side with HF too high.", "smiles": "F + [OH][GeH]([OH])[GeH3] >> [H][H] + [OH][Ge]([OH])([F])[GeH3]", "free_energy_at_25_C_kJ_per_mol": {"ωB97M-V": -57.3, "PBE0-D3(BJ)": -48.9, "r²SCAN-D4": -64.4, "LC-ωPBE-D3(BJ)": -51.9, "CCSD(T)": -51.0, "ωB97M-V in C-PCM": -57.8}, "energy_without_thermal_terms_by_ωB97M-V_kJ_per_mol": -54.0}, "starts_in_the_search": 9492, "series": ["Ge–H, with OH or GeH₃ on the centre, in which what changes is the number of GeH₃ groups on the centre", "Ge(GeH₃)–H, with H or OH on the centre, in which what changes is the number of OH groups on the centre", "Ge(GeH₃)(OH)₂–H with each etchant"], "structures_ang": {"the separate cluster": ["O -1.047 -1.792 -0.688", "Ge -0.960 -0.060 -0.128", "O -1.459 -0.061 1.626", "Ge 1.295 0.834 -0.391", "H -0.234 -2.281 -0.481", "H -2.161 0.590 -0.828", "H -0.713 -0.266 2.212", "H 1.329 2.286 0.114", "H 2.259 -0.032 0.440", "H 1.692 0.783 -1.876"], "the reactants' complex": ["O 0.288 -1.412 1.044", "Ge 1.254 0.126 1.146", "O 1.073 0.975 -0.454", "Ge 0.313 1.656 2.786", "H 2.700 -0.383 1.278", "F -0.721 -0.188 -3.519", "F 1.402 -0.497 -2.677", "O -2.341 -0.693 0.659", "O -1.572 1.133 -1.222", "O 1.165 -2.785 -1.217", "H -0.679 -1.211 0.958", "H 1.316 0.413 -1.231", "H 1.179 2.925 2.870", "H 0.270 0.965 4.159", "H -1.114 2.028 2.345", "H 0.269 -0.335 -3.147", "H -2.146 -0.009 -0.034", "H -2.669 -0.190 1.420", "H -0.642 1.194 -0.892", "H -1.462 0.676 -2.082", "H 0.825 -2.381 -0.387", "H 1.293 -2.008 -1.804"], "saddle 1": ["O 1.339 1.370 -2.251", "Ge 1.356 1.149 -0.419", "O 1.680 -0.653 -0.356", "Ge -0.875 1.867 0.218", "H 2.610 1.889 0.083", "F 1.323 0.302 2.059", "F -1.797 -2.171 1.312", "O -0.934 -0.058 -3.092", "O -0.693 -0.791 2.907", "O -0.530 -2.067 -1.157", "H 2.189 1.141 -2.659", "H 1.713 -0.820 0.609", "H -1.453 2.765 -0.894", "H -1.784 0.644 0.406", "H -0.804 2.668 1.529", "H -1.293 -1.564 2.015", "H -0.127 0.465 -2.891", "H -0.908 -0.780 -2.426", "H 0.174 -0.329 2.549", "H -0.427 -1.322 3.673", "H 0.299 -1.604 -0.881", "H -1.058 -2.103 -0.333"], "intermediate 1": ["O -1.580 0.341 -1.178", "Ge 0.175 0.891 -1.075", "O 0.655 -0.989 -1.589", "Ge 1.544 0.783 0.941", "H 0.654 1.532 -2.390", "F -0.569 2.637 -0.444", "F 2.932 -1.440 -2.182", "O -2.069 -0.900 1.231", "O 0.175 -2.543 0.651", "O -1.976 1.976 1.832", "H -2.143 1.128 -1.098", "H 0.097 -1.308 -2.316", "H 0.692 0.455 2.178", "H 2.643 -0.288 0.796", "H 2.214 2.155 1.154", "H 1.945 -1.236 -1.926", "H -2.000 -0.504 0.330", "H -1.290 -1.498 1.247", "H 0.965 -2.439 1.202", "H 0.373 -2.024 -0.168", "H -1.479 2.273 1.038", "H -1.957 1.000 1.767"], "saddle 2": ["O 1.154 -0.616 -3.136", "Ge 0.239 -0.457 -1.574", "O -0.009 1.273 -1.088", "Ge -0.279 -2.286 -0.052", "H 2.036 -0.414 -0.808", "F -1.348 -0.440 -2.541", "F 2.829 -0.075 1.177", "O -1.327 0.883 2.438", "O -2.504 1.519 0.031", "O 1.049 1.934 1.376", "H 2.107 -0.662 -2.961", "H 0.483 1.518 -0.263", "H -0.062 -1.766 1.379", "H -1.728 -2.770 -0.237", "H 0.713 -3.426 -0.344", "H 2.393 -0.271 0.098", "H -1.836 1.055 1.607", "H -1.178 -0.076 2.438", "H -3.074 0.833 -0.348", "H -1.652 1.446 -0.469", "H 1.731 1.227 1.437", "H 0.262 1.571 1.842"], "the products' complex": ["O 1.348 0.798 0.281", "Ge -0.310 1.230 0.771", "O -0.885 0.198 2.097", "Ge -0.685 3.613 1.082", "H 0.513 2.848 -2.736", "F -1.307 0.656 -0.645", "F -0.440 -2.288 1.701", "O -1.462 -2.174 -0.707", "O 0.906 -2.661 -2.000", "O 1.849 -1.843 0.525", "H 1.548 -0.178 0.369", "H -0.705 -0.787 1.956", "H -0.011 4.337 -0.089", "H -2.203 3.835 1.086", "H -0.056 4.003 2.425", "H 1.019 -2.074 1.026", "H -1.120 -2.276 0.224", "H -1.537 -1.208 -0.813", "H 0.001 -2.545 -1.609", "H 0.976 -3.607 -2.197", "H 1.671 -2.178 -0.382", "H 0.888 2.300 -2.365"], "saddle 3": ["O -0.422 -0.395 -3.284", "Ge -0.200 -0.131 -1.504", "O 0.310 1.573 -1.244", "Ge -0.299 -1.929 0.144", "H 1.625 -0.579 -1.992", "F -2.072 0.260 -1.286", "F 3.080 -0.190 -0.413", "O 1.991 0.281 1.962", "O -2.612 1.086 1.235", "O -0.017 2.110 1.427", "H -1.364 -0.299 -3.503", "H 0.187 1.835 -0.295", "H 1.092 -2.557 0.310", "H -0.810 -1.365 1.479", "H -1.296 -2.968 -0.400", "H 2.260 -0.396 -1.291", "H 2.391 0.075 1.079", "H 1.680 -0.572 2.300", "H -2.489 0.756 0.316", "H -2.753 0.287 1.765", "H 0.628 1.416 1.702", "H -0.910 1.703 1.493"]}, "run_times": ["search by a learned potential (OrbMol-v2) plus a model of solvation, 2 runs (12 to 22 atoms): 333 to 1,698 s each on 16 vCPUs (AMD EPYC).", "convergence of saddles, with the descents to their ends, by B3LYP-D4 in C-PCM water, in PySCF, 3 runs (22 atoms): 430 to 815 s each on 8 vCPUs (Intel Xeon).", "relaxation of the lowest candidates by B3LYP-D4 in C-PCM water, in PySCF, 3 runs (22 atoms): 338 to 387 s each on 8 vCPUs (Intel Xeon).", "vibrations by B3LYP-D4 in C-PCM water, in PySCF, 6 runs (22 atoms): 530 to 693 s each on 16 vCPUs (AMD EPYC, Intel Xeon).", "def2-TZVPD single points in PySCF, in four functionals in SMD water, and in ωB97M-V also in C-PCM and a vacuum, 12 runs (2 to 22 atoms): 5 to 727 s each on 4 vCPUs (AMD EPYC, Intel Xeon).", "search by a learned potential (OrbMol-v2) plus a model of solvation, 4 runs (2 to 10 atoms): 11 to 240 s each on 4 vCPUs (AMD EPYC).", "relaxation of the lowest candidates by B3LYP-D4 in C-PCM water, in PySCF, 5 runs (2 to 12 atoms): 12 to 233 s each on 4 vCPUs (AMD EPYC).", "vibrations by B3LYP-D4 in C-PCM water, in PySCF, 5 runs (2 to 12 atoms): 4 to 189 s each on 4 vCPUs (AMD EPYC)."]}